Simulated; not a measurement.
{"formula": "Ca2P2S6", "space_group": "P2_1/c", "property": "point defect", "of": {"defect": "Ca vacancy"}, "method": {"name": "HSE06 supercell at one k-point, with the atoms held where r²SCAN left them after a search in PBEsol, and corrected for its size", "program": "VASP 6.6.1, with our DFT code for the band gap and the permittivities, and pydefect 0.10.1 for the correction", "known_error": "This sort of defect wasn't checked systematically, but donors' levels deeper than 0.1 eV were 0.3 eV from measured ones on average, and anion vacancies' 0.5 eV."}, "notes": ["Charges from +4 to −2 were calculated, in a supercell of 60 atoms whose images lie 9.8 Å apart. There, at one mean-value k-point, away from Γ, VASP relaxed 25 defect structures with PBEsol, and then, with r²SCAN, the best at each charge that the defect held. A relaxation stops, often at its first step in the second functional, once it is predicted to gain under 4 meV more in the first or 8 meV in the second, and that gain is counted. One that runs out of steps may have up to 50 meV left. The size correction (after Kumagai and Oba) uses a static permittivity of 8.8 to 11.6 by axis.", "VASP then ran HSE06 on six of the defect's structures and on the perfect cell, with the atoms held. Those are the states that were stable in r²SCAN or might become so, and the hybrid hasn't tested any other charge. The valence-band top is the perfect cell's highest level, moved by r²SCAN's step from its k-point to the true top, and the gap of 4.2 eV is HSE06's by our DFT code.", "Only the nearest neighbours are listed, so longer bonds may be left out.", "The remaining notes are on the crystal's structure and ground state.", "The gap in r²SCAN is typically 20 to 30% too narrow, by our tests."], "caution": "Some of these results are doubtful; see the notes after them.", "values": {"host_band_gap_eV": 4.22, "stable_charges": null, "transition_levels": [{"charges": "+4/+2", "above_valence_band_eV": null, "below_conduction_band_eV": null}, {"charges": "+2/0", "above_valence_band_eV": null, "below_conduction_band_eV": null}, {"charges": "0/-2", "above_valence_band_eV": null, "below_conduction_band_eV": null}]}, "structure": {"cell": {"a": 6.575, "b": 7.316, "c": 11.135, "beta": 124.07}, "sites": [["Ca", "4e", 0.2134, 0.1193, 0.2525], ["P", "4e", 0.1351, 0.6087, 0.0659], ["S", "4e", 0.0797, 0.1937, 0.9324], ["S", "4e", 0.2748, 0.6933, 0.9531], ["S", "4e", 0.3832, 0.0067, 0.7592]], "relaxed_in": "r²SCAN", "starting_structure": "a calculated one from the Materials Project"}, "ground_state": {"method": "r²SCAN", "program": "our DFT code", "energy_above_hull_meV_per_atom": 0, "magnetic_order": "none"}, "notes_on_the_results": {"notes": ["The study in r²SCAN has these doubts. At a charge of +4, but for the move of the valence-band top to HSE06's, holes are bound hardly more deeply than in the perfect crystal, if at all, and may lie on the host. So that charge isn't counted. At a charge of +2, but for the move of the valence-band top to HSE06's, holes are bound hardly more deeply than in the perfect crystal, if at all, and may lie on the host. So that charge isn't counted. Two or more of the vacancy's holes can bond the anions around it in many ways, and the search began from few of those. In our tests on cations' vacancies a wider one lowered some states by over 1 eV, and changed the stable charges of 25 of 38, mostly by adding a positive one low in the gap. So at the charges that hold that many holes the energy may be too high, and a stable charge or a level may be missing or wrong. Whether a charge more positive than 0 is stable isn't known, since that turns on an energy that this method can't give. The hybrid ran only on its structures, so a level beside a charge of +4 and +2 isn't settled here either.", "As the Fermi level rises through the gap, the defect's charge seems to go from +4 to +2, then 0, then −2. (+4/+2) isn't settled, and came out 0.09 eV above the valence-band top and 4.14 eV below the conduction-band bottom. It takes more than one electron at once (negative U), and there the charge +3 lies 0.28 eV higher. (+2/0) isn't settled, and came out 0.36 eV above the valence-band top and 3.86 eV below the conduction-band bottom. It takes more than one electron at once (negative U), and there the charge +1 lies 0.21 eV higher. (0/−2) isn't settled: at a charge of −1, its hole might trap itself in so polar a crystal, and no distortion that would trap it was calculated. Whatever that state's energy, the charges 0 and −2 cross 0.84 eV above the valence-band top and 3.38 eV below the conduction-band bottom. The charge of 0 may not be stable at all, since the state at a charge of −1 may lie lower.", "Counting from the valence-band top, the study from r²SCAN's energies, in the same gap, has (+4/+2) at 0.18 eV; (+2/0) at 0.32 eV; (0/−2) unsettled at 0.77 eV. Not all of that study's levels are settled.", "At a charge of 0, one S atom nearby moves 1.0 Å towards the site, and then has 1 P at 2.08 Å and 1 S at 2.14 Å. At a charge of −2, its 8 nearest S (at first 2.88 to 3.20 Å away) move about 0.05 Å outwards. At a charge of +2, one S atom nearby moves 1.4 Å towards the site, and then has 1 P at 2.09 Å and 1 S at 2.14 Å, while one other S atom moves 1.2 Å. At a charge of +4, one S atom nearby moves 1.5 Å towards the site, and then has 1 P at 2.08 Å and 1 S at 2.14 Å, while one other S atom moves 1.2 Å.", "That near the valence-band top, and at so high a charge, (+4/+2) may not lie in the gap at all, given the error of the correction for the cell's size.", "HSE06 often makes so wide a gap too narrow, by a few tenths of an eV or, in the widest, by over 2 eV, so levels may lie further from one edge or both than is given, and one just inside the true gap may be missed."]}, "run_times": {"this_property": ["Our DFT code, r²SCAN single point (20 atoms, 24 k-points): 10 s on 4 vCPUs (AMD EPYC).", "Our DFT code, HSE06 single point with band energies (20 atoms, 12 k-points, bands at 3 k-points): 85 s on 16 vCPUs (AMD EPYC).", "Our DFT code, r²SCAN single point with band energies (20 atoms, 54 k-points, bands at 4 k-points): 8 s on 16 vCPUs (AMD EPYC).", "Our DFT code, r²SCAN DFPT Γ-point phonons, permittivity and Born charges with their ground state (20 atoms, 24 k-points, further k-points of its own for the field's response): 45 s on 16 vCPUs (AMD EPYC).", "pydefect, finite-size charge corrections, 31 runs: 2 to 3 s each on 4 vCPUs, summing to 65 s.", "Its runs, timed or not, include those on the perfect crystal, and the semilocal search for the defect's structures."]}}